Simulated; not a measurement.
{"formula": "ZrCu", "space_group": "Cm", "property": "surface energy and work function", "of": {"face": "(1 1 0)", "terminations": ["Cu, with Zr at 0.18 Å and Cu at 0.73 Å beneath it as cut", "Cu, with Zr at 0.54 Å and Zr at 0.97 Å beneath it as cut"]}, "method": {"name": "r²SCAN on a slab", "program": "dft", "known_error": "In our r²SCAN tests on four faces of Fe and Ni, work functions were 0.25 to 1.0 eV too low, and Fe's mean surface energy matched measurement; other magnets' are untested."}, "notes": ["The slab was started in the crystal's magnetic order, and no other was tried at the face.", "The surface stress is rough: in our test on one face of a metal, it went from 0.8 to 1.9 N/m with the mesh and the thickness.", "The slab's two sides differ, so its energy and stress are their means, and any pair of numbers is in the order of the terminations.", "The slab is bare and stoichiometric. A learned potential (PET-OMat) chose its cut and starting positions, from which r²SCAN relaxed it, with its middle held. A reconstruction may have been missed, and no other thickness was tried."], "caution": "The crystal's structure or ground state is in some doubt; see the notes after the results.", "values": {"mean_surface_energy_J_per_m2": 1.7, "work_function_eV": [4.09, 4.09], "mean_tensile_surface_stress_averaged_over_directions_N_per_m": 1.2, "outer_atoms_move_out_from_slab_middle_A": [{"Cu": -0.03}, {"Cu": -0.18}]}, "structure": {"cell": {"a": 6.57, "b": 8.228, "c": 5.27, "beta": 102.96}, "sites": [["Zr", "2a", 0, 0, 0], ["Zr", "2a", 0.4974, 0, 0.0306], ["Zr", "4b", 0.1344, 0.2785, 0.6106], ["Cu", "2a", 0.3053, 0, 0.4727], ["Cu", "2a", 0.8922, 0, 0.4578], ["Cu", "4b", 0.2866, 0.2505, 0.1704]], "relaxed_in": "r²SCAN", "starting_structure": "a calculated one from the Materials Project", "slab": {"atoms": 24, "thickness_A": 15.2, "surface_cell": {"a": 5.26, "b": 5.27, "gamma": 98.0}}}, "ground_state": {"method": "r²SCAN", "program": "dft", "energy_above_hull_meV_per_atom": 21, "magnetic_order": "ferromagnetic", "kind_of_order_is_decided_in_this_method": false}, "notes_on_the_results": {"notes": ["The cut breaks 21.8 Zr–Cu (2.68 to 2.88 Å), 14.6 Zr–Zr (3.24 to 3.67 Å) and 10.9 Cu–Cu (2.59 to 3.29 Å) bonds per nm², for the two new faces together.", "Another cut of this face gives 1.73 J/m², as the mean of its two sides.", "The remaining notes are on the crystal's structure and ground state.", "The magnetic order is undecided, since the lowest states are too close to rank with confidence. DFT often gives a metal weak moments that the real one lacks, so this one's may not be real."]}, "run_times": {"this_property": ["The learned potential PET-OMat, first guess at the structure, which DFT may not use (8 atoms): 9 s on 4 vCPUs (AMD EPYC).", "The learned potential PET-OMat, screening and relaxations of candidate slabs, 3 runs (at most 96 atoms): from 64 s (1 face) to 4.8 min (13 faces) on 16 vCPUs, summing to 7.1 min.", "r²SCAN relaxation in a fixed cell, 4 runs (24 atoms, spin-polarised, cell with vacuum): from 3.2 min (49 k-points, 5 steps) to 17 min (42 k-points, 8 steps) on 16 vCPUs (AMD EPYC), summing to 33 min.", "r²SCAN single point, 10 runs (spin-polarised): from 2.4 min (8 atoms, 1,573 k-points) to 10 min (24 atoms, 99 k-points, cell with vacuum) on 16 vCPUs (AMD EPYC), summing to 52 min.", "Together these used 25 vCPU-hours.", "These runs were for 4 cuts of its faces together."]}}